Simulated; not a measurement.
{"formula": "NaVS2", "space_group": "R3m", "property": "magnetic ordering temperature, exchange couplings and magnons", "method": {"name": "r²SCAN fit to collinear orders' energies, with a classical Monte Carlo", "program": "The DFT code and UppASD 6.0.2", "known_error": "On insulators in our tests, it came within a quarter of the measured ordering temperature for 8 of 17, and was mostly too high."}, "notes": ["These values belong to the calculated collinear order, which may well not be the real one, and another order would have others.", "The couplings are from the energies of collinear orders, with the relaxed crystal held. 14 runs were made, in cells of up to 16 atoms. The k-meshes have 135 to 289 points. The order's distortion, which is averaged out of the structure, is left out of these runs too. It lowers the calculated order, so the model can understate that order's stability and its ordering temperature.", "The model leaves out anisotropy, which can hold a collinear order against a small gain.", "The Curie–Weiss temperature is much rougher than an ordering temperature, and can have the wrong sign where couplings compete.", "A coupling's neighbours are the number of such pairs that an atom of its first site has, on average.", "With the same couplings, quantum spins S would have mean-field and Curie–Weiss temperatures (S + 1)/S times as large as these classical ones.", "The remaining notes are on the crystal's structure and ground state.", "A real form can lie above another if it is made at high pressure or temperature. DFT can also misrank two forms, as r²SCAN puts rutile above anatase, and hcp Co above bcc.", "r²SCAN can choose the wrong magnetic order, or give one to a crystal that really has none."], "caution": "Some of these results are doubtful; see the notes after them.", "structure": {"cell": {"a": 3.543, "c": 20.115}, "sites": [["Na", "3a", 0, 0, 0], ["V", "3a", 0, 0, 0.1681], ["S", "3a", 0, 0, 0.5693], ["S", "3a", 0, 0, 0.7665]], "relaxed_in": "r²SCAN", "starting_structure": "a calculated one from the Materials Project"}, "values": {"neel_temperature_K": null, "mean_field_temperature_K": null, "curie_weiss_temperature_K": -162, "model_keeps_the_order": false, "magnon_bandwidth_meV": null, "mean_spins_with_what_they_induce_μB": {"V": 2.0}, "chief_couplings": [{"pair": "V–V", "distance_Å": 3.54, "neighbours": 6, "spins": "33% opposed", "J_meV": -1.03}, {"pair": "V–V", "distance_Å": 6.14, "neighbours": 6, "spins": "67% opposed", "J_meV": -6.1}, {"pair": "V–V", "distance_Å": 7.01, "neighbours": 6, "spins": "17% opposed", "J_meV": 0.16}]}, "ground_state": {"method": "r²SCAN", "program": "dft", "energy_above_hull_meV_per_atom": 20, "magnetic_order": "antiferromagnetic", "kind_of_order_is_decided_in_this_method": false}, "notes_on_the_results": {"notes": ["They are fitted to E = −Σ J e·e over pairs of unit vectors, so a positive J favours parallel spins. There are 4 couplings, out to 7.1 Å, which take in those of longer bonds. Of the couplings, 1 is too small to tell from none, and taken as none. The fit misses the energies by 0.24 meV per spin, where those energies span 29 meV per spin. In this method it is a metal, whose couplings can reach much further than these cells show, so the fit is rougher than an insulator's. One of the orders lies 2.1 meV per spin below the calculated order.", "All of one atom's couplings add up to: V +10.8 meV. In such a sum each counts as positive where it favours this order. In the model, parallel spins lie 26 meV per spin above this order, with the structure held.", "Cooled in UppASD, the model ends in a spiral or canted state, 4.1 meV per spin below this order. That gain is 43.2% of the cooled state's energy. In that state the V–V pairs at 6.14 Å that are parallel in this order have a mean cosine of −0.59, and the V–V pairs at 6.14 Å that are opposed in this order have a mean cosine of −0.45.", "In a classical Monte Carlo (UppASD) the cooled state orders at 29 K, against 73 K in mean field. Since that state isn't the collinear order that was calculated, neither of its temperatures is given as a value. In one direction its order has next to no stiffness, since its layers or chains are hardly coupled or since couplings cancel, and a lone layer or chain of such spins never quite orders. So the Monte Carlo's figure is only an estimate: the temperature at which the order spreads across the finite sample that was simulated, or across one of its layers. Whether and where the real crystal orders would depend on its anisotropy and on quantum fluctuations, which are left out.", "Once relaxed, the crystal with parallel spins lies only 1.2 meV per spin above this order, which is far less than in the model. So that state has another structure or other moments, which the model leaves out.", "The remaining notes are on the crystal's structure and ground state.", "The crystal lies 20 meV per atom above another structure of this formula, one from the Materials Project in space group R-3m.", "The magnetic order is undecided, since the lowest states are too close to rank with confidence.", "In its magnetic order, a distortion strains the crystal by up to 1.0% and shifts atoms by up to 0.03 Å, which is averaged out in the structure that is given.", "Calculated moments can open a gap as narrow as this crystal's in one that is really a metal, as r²SCAN's do in TaSe₂, though a real gap may also be wider."]}, "run_times": {"this_property": ["r²SCAN single point, 12 runs (spin-polarised): from 8 s (8 atoms, 270 k-points) to 32 s (16 atoms, 147 k-points) on 16 vCPUs (AMD EPYC), summing to 3.6 min.", "r²SCAN single point, 2 runs (8 atoms, 289 k-points, spin-polarised): 12 s each on 4 vCPUs (AMD EPYC).", "UppASD, classical Heisenberg Monte Carlo temperature scan with the model's ground state (4 spins and 36 couplings per cell, supercells of some thousands of spins): 2.8 min on 16 vCPUs (Intel Xeon).", "Together these used 1.7 vCPU-hours."]}}